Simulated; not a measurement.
{"formula": "Sr4Nb2O9", "space_group": "C2/c", "property": "effective masses", "method": {"name": "r²SCAN without spin–orbit coupling or phonons, as the bare bands' conductivity masses, averaged over each edge's carriers at 300 K", "program": "The DFT code and BoltzTraP2 26.3.1", "known_error": "We have no test on bands as narrow as its holes', whose masses depend strongly on the functional, and whose real carriers often hop as small polarons, while in our tests the electrons' masses of 12 semiconductors were 8% off HSE06's."}, "notes": ["A carrier's mass is the harmonic mean over directions.", "The distance to the next band is the least at one k-point, among the states within 0.1 eV of the edge.", "A density-of-states mass gives the effective density of states at 300 K, and can lie under the conductivity mass where a band isn't parabolic.", "Values are capped at 50 mₑ. A heavier mass is only rough, and the interpolation's noise can make it far too light.", "Coordinates of k are in the reciprocal axes of the conventional cell.", "The remaining notes are on the crystal's structure and ground state.", "In a wide-gap oxide of Ti, V, Nb, Ta, Mo or W, the gap in r²SCAN is typically 0 to 15% below the measured edge of absorption, by our tests."], "caution": "The crystal's structure or ground state is in some doubt; see the notes after the results.", "structure": {"cell": {"a": 10.107, "b": 17.752, "c": 10.189, "beta": 109.99}, "sites": [["Sr", "4e", 0, 0.2432, 0.25], ["Sr", "4e", 0, 0.6121, 0.25], ["Sr", "8f", 0.1204, 0.2252, 0.6251], ["Sr", "8f", 0.1161, 0.4268, 0.1298], ["Sr", "8f", 0.1297, 0.0769, 0.1234], ["Nb", "4c", 0.25, 0.25, 0], ["Nb", "4e", 0, 0.9227, 0.25], ["Nb", "8f", 0.2476, 0.4216, 0.4981], ["O", "8f", 0.0821, 0.3128, 0.9738], ["O", "8f", 0.0972, 0.0048, 0.8924], ["O", "8f", 0.0979, 0.1476, 0.4162], ["O", "8f", 0.1133, 0.1655, 0.8788], ["O", "8f", 0.1357, 0.3482, 0.3751], ["O", "8f", 0.1417, 0.4913, 0.8977], ["O", "8f", 0.149, 0.075, 0.6669], ["O", "8f", 0.167, 0.4297, 0.6362], ["O", "8f", 0.2302, 0.2074, 0.1717]], "relaxed_in": "r²SCAN", "starting_structure": "a calculated one from the Alexandria database"}, "values": {"electron_mass_mₑ": 2.3, "electron_masses_by_direction_mₑ": {"along [101]": 1.2, "along b": 2.3, "at 2° from [10−1]": 42}, "electron_density_of_states_mass_mₑ": 3.2, "effective_density_of_conduction_states_at_300_K_per_cm3": 1.4e+20, "conduction_bottom_at": "zone-boundary point k = (0, 1, 0)", "distance_to_the_next_conduction_band_eV": 0.04, "hole_mass_mₑ": 17, "hole_masses_by_direction_mₑ": {"along [10−1]": 8.7, "along b": 23, "at 2° from [101]": "over 50"}, "hole_density_of_states_mass_mₑ": 12, "effective_density_of_valence_states_at_300_K_per_cm3": 1e+21, "valence_top_at": "Γ", "distance_to_the_next_valence_band_eV": 0.0}, "ground_state": {"method": "r²SCAN", "program": "dft", "energy_above_hull_meV_per_atom": 8, "magnetic_order": "none"}, "notes_on_the_results": {"notes": ["Holes, whose edge lies at Γ: 8.68 mₑ along [10−1], 23.2 along b and 57 at 2° from [101], with a harmonic mean of 17.1. Their density-of-states mass, with all bands and valleys, is 11.8 mₑ. At the edge's own wavevector, the next band lies 0.09 eV lower. Among the states within 0.1 eV of the edge, that vertical distance falls to zero.", "The remaining notes are on the crystal's structure and ground state.", "The crystal lies 8 meV per atom above another structure of this formula, one from the Materials Project in space group P6_3/m."]}, "run_times": {"this_property": ["r²SCAN single point with band energies, 5 runs (60 atoms, 18 k-points): from 23 s (bands at 24 k-points) to 2.5 min (bands at 320 k-points) on 16 vCPUs, summing to 8.2 min.", "BoltzTraP2, band interpolation and Boltzmann transport (60 atoms, 17 bands, 252 irreducible k-points): 7 s on 4 vCPUs (AMD EPYC).", "Together these used 2.2 vCPU-hours."]}}